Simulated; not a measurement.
{"formula": "Cs2SnI6", "space_group": "Fm-3m", "property": "the optical frequencies, with the atoms that move in each", "method": {"name": "lattice dynamics at Γ, starting from the crystal as relaxed in HSE06", "program": "our DFT code", "run_in": "HSE06", "as_run": ["Our DFT code calculated the vibrations at Γ by perturbation theory in HSE06, for the relaxed crystal. The force constants come from a coarser k-mesh than usual, and are corrected by the change that r²SCAN shows between the two."], "in_general": "The harmonic frequencies at the zone centre of the primitive cell are calculated in the ground state's own method and magnetic order, for a metal or an insulator. They leave out the longitudinal shift, anharmonicity and the rest of the zone, so they can't show that a crystal is stable. Against 15 or more crystals' measurements, r²SCAN's and HSE06's highest frequency was typically 2 or 3% off, more if soft. Our DFT code gives the force constants, or VASP the forces on displaced atoms, from which our own scripts take them. The scripts impose the crystal's symmetry and the acoustic sum rule, and find the modes."}, "notes": ["Our DFT code calculated the vibrations at Γ by perturbation theory in HSE06, for the relaxed crystal. The force constants come from a coarser k-mesh than usual, and are corrected by the change that r²SCAN shows between the two."], "caution": "Some of these results are doubtful; see the notes after them.", "values": {"lowest_optical_vibration_at_Γ_in_cm⁻¹": 9, "highest_vibration_at_Γ_without_the_longitudinal_shift_in_cm⁻¹": 163}, "structure": {"cell": {"a": 11.957}, "sites": [["Cs", "8c", 0.25, 0.25, 0.25], ["Sn", "4a", 0, 0, 0], ["I", "24e", 0.2398, 0, 0]], "relaxed_in": "HSE06", "starting_structure": "a measured one from the Crystallography Open Database"}, "notes_on_the_results": {"notes": ["Optical vibrations at Γ in cm⁻¹, each with the element that has the largest share of its kinetic energy: 9 (×3, 100% I), 29 (×3, 99% Cs), 31 (×3, 77% Cs), 47 (×3, 100% I), 70 (×3, 99% I), 80 (×3, 85% I), 93 (×2, 100% I), 125 (100% I), 163 (×3, 71% Sn). In a polar crystal these are the transverse frequencies.", "The lowest frequency is too near zero to tell whether the crystal would distort, since for such a vibration a real one under 20 cm⁻¹ can't be told from an imaginary one.", "Each element's frequency in cm⁻¹, if one of its atoms moved in every primitive cell, all in step, with the other atoms held, as a root mean square over sites and directions: Cs 29, Sn 140 and I 72. The root mean square of all the frequencies at Γ, with the three acoustic ones as zero, is 77 cm⁻¹."], "on_the_method": {"caveats": ["The lowest frequency is too near zero to tell whether the crystal would distort, since for such a vibration a real one under 20 cm⁻¹ can't be told from an imaginary one."]}}, "run_times": {"this_calculation": ["Our DFT code, HSE06 DFPT Γ-point phonons with their ground state (9 atoms, 3×3×3 k-mesh): 97 s on 32 vCPUs (AMD EPYC).", "Our DFT code, r²SCAN DFPT Γ-point phonons with their ground state, 2 runs (9 atoms): 21 s (3×3×3 k-mesh) and 30 s (5×5×5 k-mesh) on 16 vCPUs.", "Together these used 65 vCPU-minutes."]}}